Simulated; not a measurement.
{"formula": "Y3RuAl3", "space_group": "C2/m", "property": "optical response and colour of a metal", "method": {"name": "r²SCAN", "program": "dft", "known_error": "In our tests on 21 metals, its reflectance near 633 nm missed the measured one by 4 percentage points in the median, but by 19 to 28 in copper, TiN and AuAl₂, and in an earlier test by 38 in VN."}, "notes": ["The spectrum is that of independent particles, without local fields or spin–orbit coupling. The free electrons' damping isn't calculated, but taken as 0.1 eV. The transitions between bands are smeared by 0.1 eV, and their lifetimes, which would smooth peaks and dips, are left out.", "A reflectance is a flat surface's at normal incidence, and the colour is that of its mirror reflection in daylight. They and ε are means over polarisations. The film is free-standing and has that mean ε, and the sunlight is AM1.5G. The sphere is far smaller than the wavelength, and a value for a range is a mean over photon energy.", "The lowest plasmon is taken as the first energy at which ε₁ rises through zero with an ε₂ under 2, or under 5 if that zero is sharp. The strongest peak of energy loss can lie far higher. Over 8 eV ε₁ often grazes zero, so the plasmon can be many eV wide, and another zero could have counted. Its energy hasn't been tested against measurement."], "values": {"unscreened_plasma_energy_of_free_electrons_eV": 2.73, "least_unscreened_plasma_energy_over_polarisations_eV": 1.66, "polarisation_of_plasmon_and_onset": "in the direction in which the crystal conducts best", "lowest_plasmon_eV": 14.07, "interband_onset_eV": null, "reflectance_percent": {"450 nm": 49, "550 nm": 51, "633 nm": 52, "650 nm": 53}, "permittivity_at_633_nm": {"ε1": -1.5, "ε2": 15}, "interband_ε2": {"0.5 eV": 70, "0.75 eV": 49, "1 eV": 36, "1.25 eV": 28, "1.5 eV": 20, "2 eV": 15, "3 eV": 11, "5 eV": 6.9}, "plasmonic_quality_−ε1/ε2_at_633_nm": 0.1, "colour_CIELAB": {"L*": 77, "a*": 0, "b*": 2, "C*": 2}, "sunlight_absorbed_by_an_opaque_piece_percent": 42, "daylight_through_a_10_nm_film_percent": 30, "width_of_hyperbolic_range_eV": 0.0, "absorption_of_a_small_sphere_in_water_um2_per_um3": {"400 to 700 nm": 20, "700 to 1350 nm": 5.9}, "mean_interband_ε2_from_800_to_2500_nm": 39}, "structure": {"cell": {"a": 11.237, "b": 3.895, "c": 15.177, "beta": 106.5}, "sites": [["Y", "4i", 0.0185, 0, 0.3867], ["Y", "4i", 0.1212, 0, 0.9218], ["Y", "4i", 0.2382, 0, 0.2403], ["Ru", "4i", 0.2782, 0, 0.6263], ["Al", "4i", 0.3225, 0, 0.466], ["Al", "4i", 0.4019, 0, 0.9247], ["Al", "4i", 0.4769, 0, 0.7709]], "relaxed_in": "r²SCAN", "starting_structure": "a calculated one from the Alexandria database"}, "ground_state": {"method": "r²SCAN", "program": "dft", "energy_above_hull_meV_per_atom": 71, "magnetic_order": "none"}, "notes_on_the_results": {"notes": ["The free electrons' plasma energy is 2.73 eV (4.0 along b, 1.9 nearly perpendicular to the bc plane and 1.7 at 6° from c). The plasmon is given for light polarised in the direction in which the crystal conducts best. With the transitions between bands, the lowest plasmon lies at 14.07 eV, where that polarisation's ε₁ rises through zero and ε₂, with the free electrons' part, is 0.37.", "For light polarised in the direction in which the crystal conducts best, the ε₂ of the transitions between bands is already over 1 at 0.3 eV, the lowest energy that is looked at, so no onset is given. A clear window, in which it stays under 1 just above the plasmon, is looked for only where the plasmon lies under 5 eV.", "At 633 nm, by axis, ε is −7.2 + 15i along b, −1.2 + 13i at 22° from a and 3.8 + 16i at 39° from c. Depending on the polarisation, the reflectance runs from 47 to 60%, a contrast of 13 points.", "The absorption of a small sphere of it in water has no strong, clear peak between 0.5 and 5 eV, but rises to 70 μm² per μm³ by 5 eV. The sphere's plasmon needs ε₁ near −3.5 and a small ε₂.", "From 0.3 eV, the lowest energy that is looked at, to 2.59 eV, ε₁ is negative for one polarisation and positive for another, and that is the widest of several such stretches. But to count as hyperbolic it has to be larger in size than ε₂ in both, and no such range is 0.05 eV wide. Within that stretch it comes nearest at 0.52 eV, where ε is −56 + 95i along b and 22 + 68i at 18° from a."]}, "run_times": {"this_property": ["r²SCAN single point with independent-particle optics (14 atoms, 216 k-points, 108-point k-mesh for the optics, 191 bands, k·p interpolation between the k-points): 44 s on 16 vCPUs (AMD EPYC)."]}}